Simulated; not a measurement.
{"formula": "AgCuMnCl6", "space_group": "P-31c", "property": "magnetic ground state among collinear orders", "method": {"name": "r²SCAN+U (U = 1.7 eV on Mn)", "program": "dft", "known_error": "On oxides and halides with a U in our tests, it told rightly whether a magnet has a net moment or is an antiferromagnet in 158 of 184, missed measured ordered moments by 0.3 μB on average, and gave an order to 10 of 11 that really have none. Its competing phases and elements may have used any of our builds. Put on one zero, their energies agreed within 0.13 meV per atom in nine of ten, but about one magnetic run in fifty ended in another state."}, "notes": ["The moments are spins alone, and a site's is that within a sphere whose radius is about 0.4 of its atom's shortest bond.", "The polarisation is averaged over about 0.1 eV.", "r²SCAN binds monovalent Cu in halides too weakly against divalent Cu and the metal, by 0.3 to 0.5 eV for each Cu atom in our tests against measurement. So it makes the real CuCl, CuBr and CuI unstable, and halides with less Cu too stable."], "caution": "Some of these results are doubtful; see the notes after them.", "structure": {"cell": {"a": 6.224, "c": 11.641}, "sites": [["Ag", "2b", 0, 0, 0], ["Cu", "2c", "1/3", "2/3", 0.25], ["Mn", "2d", "2/3", "1/3", 0.25], ["Cl", "12i", -0.0124, 0.345, 0.6325]], "relaxed_in": "r²SCAN+U (U = 1.7 eV on Mn)", "starting_structure": "a calculated one from the Alexandria database"}, "values": {"magnetic_order": "ferrimagnetic", "kind_of_order_is_decided_in_this_method": true, "net_moment_μB_per_formula_unit": 3.0, "magnetisation_T": 0.18, "site_moments_μB": {"Ag": -0.2, "Cu": -0.67, "Mn": 4.34, "Cl": -0.11}, "spin_polarisation_at_fermi_level_percent": 100, "whole_band_gap_of_the_insulating_spin_eV": 4.06, "list_of_orders": [{"order": "the ground state's order (spins opposed in all of the Cu–Mn pairs at 3.60 Å and all at 5.82 Å)", "energy_meV_per_magnetic_atom": -60}, {"order": "spins opposed in all of the Cu–Mn pairs at 3.60 Å and none at 5.82 Å", "energy_meV_per_magnetic_atom": -39}, {"order": "spins opposed in 1/3 of the Cu–Mn pairs at 3.60 Å and none at 5.82 Å", "energy_meV_per_magnetic_atom": -39}, {"order": "spins opposed in half of the Cu–Mn pairs at 3.60 Å and half at 5.82 Å", "energy_meV_per_magnetic_atom": -38}, {"order": "parallel spins", "energy_meV_per_magnetic_atom": 0}]}, "ground_state": {"method": "r²SCAN+U", "program": "dft", "energy_above_hull_meV_per_atom": 34}, "notes_on_the_results": {"notes": ["By their coarse meshes of k-points, the list's energies can be several meV off.", "Spins are opposed in all of the Cu–Mn pairs at 3.59 Å.", "This is the lowest state found from 26 collinear starts. The list's distances and energies, per Cu or Mn atom, are from rougher runs with fewer k-points, on the structure relaxed from parallel spins. With the two compared states relaxed and with the full k-points, this state lies 61 meV per Cu or Mn atom below parallel spins. The list leaves out further states, from −35 up.", "The electrons with a U may settle in several states, and this is the lowest that a search found in this cell.", "It is a half-metal, with its gap in the minority spin.", "The crystal comes out as a metal with its U, which suits insulators: a U favours moments, and an order of charges or orbitals that would open a gap can be missed."]}}